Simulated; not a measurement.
{"series": "The resistance of the Σ35 (513)[11-2] symmetric tilt boundary in cubic conductors", "what_changes": "the conductor, and with it any crystal structure and the boundary's lowest form, such as which element lies on its plane", "about": "These values are gathered from the members' own records, and the series may have further members that aren't given here. A pair of members is compared in the methods that have both. The methods disagree on it if two put it in opposite orders, each by more than any stated margin, and it's otherwise too close to tell if one is within that margin. Signs are counted likewise. A percentage is null where the mean size is within the margin. Agreement between methods doesn't show that they're right.", "quantities": [{"quantity": "the specific resistance at 300 K, in fΩ m²", "methods_and_checks": [{"for": ["Cu (fcc)", "Ag (fcc)", "Al (fcc)", "Mo (bcc)", "Rh (fcc)"], "about": "Landauer transmission from plane-wave DFT, in r²SCAN, PBEsol and LAK (the meta-GGA of Lebeda, Aschebrock and Kümmel), across one flat, ordered boundary that r²SCAN relaxed from potentials' proposals. The resistance leaves out the perfect crystals' ballistic one. This method missed its lab check. As a share of what measured polycrystals show for each boundary crossed, which is itself uncertain by up to twofold, the median resistance of clean coincidence boundaries was about 90% in Al, 20% in Cu and 20% in Ni. Against less certain measurements it was about 50% in Au and 80% in Mo. Aluminium's coherent twin resisted 9 times as much as in its one measurement, in each of two programs. Earlier studies by this method missed too, as real boundaries in bulk metals resisted more than the calculated ones."}, {"for": ["Al3Sc (L12)", "CoSi2 (fluorite)", "NiAl (CsCl type)", "NiSi2 (fluorite)", "RuAl (CsCl type)", "TiC (rock salt)", "TiN (rock salt)", "ZrN (rock salt)"], "about": "Landauer transmission from plane-wave DFT, in r²SCAN, PBEsol and LAK (the meta-GGA of Lebeda, Aschebrock and Kümmel), across one flat, ordered boundary that r²SCAN relaxed from potentials' proposals. The resistance leaves out the perfect crystals' ballistic one. We found no usable measurement of the resistance of a boundary or fault in such a compound. On elemental metals' clean boundaries this method missed its lab check, as in earlier studies, since real polycrystals resisted up to several times as much."}, {"for": ["Au (fcc)", "Ir (fcc)", "Ta (bcc)", "W (bcc)"], "about": "Landauer transmission from plane-wave DFT, in r²SCAN, PBEsol, LAK (the meta-GGA of Lebeda, Aschebrock and Kümmel) and PBEsol+SOC (with spin–orbit coupling), across one flat, ordered boundary that r²SCAN relaxed from potentials' proposals. The resistance leaves out the perfect crystals' ballistic one. This method missed its lab check. As a share of what measured polycrystals show for each boundary crossed, which is itself uncertain by up to twofold, the median resistance of clean coincidence boundaries was about 90% in Al, 20% in Cu and 20% in Ni. Against less certain measurements it was about 50% in Au and 80% in Mo. Aluminium's coherent twin resisted 9 times as much as in its one measurement, in each of two programs. Earlier studies by this method missed too, as real boundaries in bulk metals resisted more than the calculated ones."}, {"for": ["CoAl (CsCl type)"], "about": "The resistance leaves out the perfect crystals' ballistic one. We found no usable measurement of the resistance of a boundary or fault in such a compound. On elemental metals' clean boundaries this method missed its lab check, as in earlier studies, since real polycrystals resisted up to several times as much."}, {"for": ["HfN (rock salt)", "IrAl (CsCl type)", "TaC (rock salt)"], "about": "Landauer transmission from plane-wave DFT, in r²SCAN, PBEsol, LAK (the meta-GGA of Lebeda, Aschebrock and Kümmel) and PBEsol+SOC (with spin–orbit coupling), across one flat, ordered boundary that r²SCAN relaxed from potentials' proposals. The resistance leaves out the perfect crystals' ballistic one. We found no usable measurement of the resistance of a boundary or fault in such a compound. On elemental metals' clean boundaries this method missed its lab check, as in earlier studies, since real polycrystals resisted up to several times as much."}, {"for": ["Ni (fcc)"], "about": "The resistance leaves out the perfect crystals' ballistic one. In a magnet each spin's resistance is found alone, and the two are combined in parallel. This method missed its lab check. As a share of what measured polycrystals show for each boundary crossed, which is itself uncertain by up to twofold, the median resistance of clean coincidence boundaries was about 90% in Al, 20% in Cu and 20% in Ni. Against less certain measurements it was about 50% in Au and 80% in Mo. Aluminium's coherent twin resisted 9 times as much as in its one measurement, in each of two programs. Earlier studies by this method missed too, as real boundaries in bulk metals resisted more than the calculated ones."}, {"for": ["Pd (fcc)"], "about": "The resistance leaves out the perfect crystals' ballistic one. This method missed its lab check. As a share of what measured polycrystals show for each boundary crossed, which is itself uncertain by up to twofold, the median resistance of clean coincidence boundaries was about 90% in Al, 20% in Cu and 20% in Ni. Against less certain measurements it was about 50% in Au and 80% in Mo. Aluminium's coherent twin resisted 9 times as much as in its one measurement, in each of two programs. Earlier studies by this method missed too, as real boundaries in bulk metals resisted more than the calculated ones."}, {"for": ["Pt (fcc)"], "about": "The resistance leaves out the perfect crystals' ballistic one. This method missed its lab check. As a share of what measured polycrystals show for each boundary crossed, which is itself uncertain by up to twofold, the median resistance of clean coincidence boundaries was about 90% in Al, 20% in Cu and 20% in Ni. Against less certain measurements it was about 50% in Au and 80% in Mo. Aluminium's coherent twin resisted 9 times as much as in its one measurement, in each of two programs. Earlier studies by this method missed too, as real boundaries in bulk metals resisted more than the calculated ones."}], "members": [{"member": "Cu (fcc)", "r²SCAN": 0.105, "PBEsol": 0.104, "LAK": 0.108}, {"member": "Ag (fcc)", "r²SCAN": 0.0948, "PBEsol": 0.102, "LAK": 0.0918}, {"member": "Al (fcc)", "r²SCAN": 0.346, "PBEsol": 0.313, "LAK": 0.353}, {"member": "Al3Sc (L12)", "r²SCAN": 1.99, "PBEsol": 1.96, "LAK": 2.02}, {"member": "Au (fcc)", "r²SCAN": 0.193, "PBEsol": 0.198, "LAK": 0.189, "PBEsol+SOC": 0.218}, {"member": "CoAl (CsCl type)"}, {"member": "CoSi2 (fluorite)", "r²SCAN": 2.9, "PBEsol": 2.76, "LAK": 3.03}, {"member": "HfN (rock salt)", "note": "In the transmission's longer slab r²SCAN leaves a force of 0.18 eV/Å on a relaxed atom.", "r²SCAN": 0.991, "PBEsol": 0.955, "LAK": 1.01, "PBEsol+SOC": 0.98}, {"member": "Ir (fcc)", "r²SCAN": 0.514, "PBEsol": 0.503, "LAK": 0.534, "PBEsol+SOC": 0.527}, {"member": "IrAl (CsCl type)", "note": "In r²SCAN, PBEsol, LAK and PBEsol+SOC: a crystal's potential in the slab strays from its bulk's by over 0.15 eV somewhere, so the slab may be too short. In the transmission's longer slab r²SCAN leaves a force of 0.25 eV/Å on a relaxed atom.", "r²SCAN": 8.18, "PBEsol": 7.39, "LAK": 9.26, "PBEsol+SOC": 8.08}, {"member": "Mo (bcc)", "note": "In the transmission's longer slab r²SCAN leaves a force of 0.10 eV/Å on a relaxed atom.", "r²SCAN": 0.876, "PBEsol": 0.841, "LAK": 0.916}, {"member": "Ni (fcc)"}, {"member": "NiAl (CsCl type)", "r²SCAN": 0.744, "PBEsol": 0.715, "LAK": 0.786}, {"member": "NiSi2 (fluorite)", "note": "Few or none of the search's random starts led straight to this form, so a lower one may well exist.", "r²SCAN": 3.89, "PBEsol": 3.47, "LAK": 4.21}, {"member": "Pd (fcc)"}, {"member": "Pt (fcc)"}, {"member": "Rh (fcc)", "r²SCAN": 0.373, "PBEsol": 0.382, "LAK": 0.363}, {"member": "RuAl (CsCl type)", "r²SCAN": 1.19, "PBEsol": 1.12, "LAK": 1.29}, {"member": "Ta (bcc)", "note": "The bicrystal in which it was searched was distorted even in its grains' middles, so thicker grains may have another form.", "r²SCAN": 1.01, "PBEsol": 0.944, "LAK": 1.09, "PBEsol+SOC": 0.955}, {"member": "TaC (rock salt)", "note": "In the transmission's longer slab r²SCAN leaves a force of 0.20 eV/Å on a relaxed atom.", "r²SCAN": 1.13, "PBEsol": 1.13, "LAK": 1.11, "PBEsol+SOC": 1.14}, {"member": "TiC (rock salt)", "r²SCAN": 9.56, "PBEsol": 8.72, "LAK": 9.72}, {"member": "TiN (rock salt)", "note": "In the transmission's longer slab r²SCAN leaves a force of 0.12 eV/Å on a relaxed atom.", "r²SCAN": 0.973, "PBEsol": 0.947, "LAK": 0.987}, {"member": "W (bcc)", "r²SCAN": 1.34, "PBEsol": 1.25, "LAK": 1.54, "PBEsol+SOC": 1.52}, {"member": "ZrN (rock salt)", "note": "In the transmission's longer slab r²SCAN leaves a force of 0.11 eV/Å on a relaxed atom.", "r²SCAN": 0.767, "PBEsol": 0.765, "LAK": 0.765}]}]}